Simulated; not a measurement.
{"formula": "CsCoF6", "space_group": "C2/m", "property": "Bader charges", "method": {"name": "r²SCAN+U (U = 2.3 eV on Co), with Bader's analysis of the density", "program": "our DFT code", "known_error": "In our tests on over 100 crystals, our DFT code's and VASP's mean charges of an element differed by 0.01 e in the median, and by about 0.3 e at most, in perchlorates, where our DFT code's match a calculation with all the electrons."}, "notes": ["A Bader charge is not an oxidation state: in a salt it's usually smaller, and in an alloy it also counts how the atoms share the space.", "Our own script averages the atoms' charges, and gives any maximum of the density on a bond between two like atoms of a non-metal or metalloid to those atoms.", "The remaining notes are on the crystal's structure and ground state.", "In our tests on five chlorides and bromides, the gap in r²SCAN with a U was up to 1.5 eV too narrow. We have tested no fluoride, whose gap may be several eV too narrow.", "r²SCAN+U can choose the wrong magnetic order, or give one to a crystal that really has none.", "With a U, an order of the d orbitals can distort a crystal far more than it really does."], "values": {"mean_charges_e": {"Cs": 0.97, "Co": 2.13, "F": -0.52}, "mean_basin_volumes_Å3": {"Cs": 35.7, "Co": 5.7, "F": 15.7}}, "structure": {"cell": {"a": 9.983, "b": 5.535, "c": 6.098, "beta": 125.09}, "sites": [["Cs", "2a", 0, 0, 0], ["Co", "2d", 0, 0.5, 0.5], ["F", "4i", 0.4154, 0, 0.6864], ["F", "8j", 0.1398, 0.2778, 0.7102]], "relaxed_in": "r²SCAN+U (U = 2.3 eV on Co)", "starting_structure": "a calculated one, made by putting other elements into a structure from the Materials Project or the Crystallography Open Database and relaxing it with the learned potential PET-OMat"}, "ground_state": {"method": "r²SCAN+U", "program": "our DFT code", "energy_above_hull_meV_per_atom": 0, "magnetic_order": "antiferromagnetic"}, "notes_on_the_results": {"notes": ["The remaining notes are on the crystal's structure and ground state.", "The crystal's relaxation began in space group R-3m with 8 atoms in the primitive cell, and didn't keep that symmetry."]}, "run_times": {"this_property": ["Our DFT code, r²SCAN+U single point with Bader charges (16 atoms, 144 k-points, spin-polarised): 68 s on 16 vCPUs (Intel Xeon)."]}}